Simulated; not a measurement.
{"step": "Al(CH3)3* → Al(CH3)2* + CH3*", "covered_by": "tmm*, 2 in the cell, or 1.9 a nm²", "abbreviations": {"tmm": "trimethylenemethane, C4H6"}, "face": "RuAl(100)", "about": "Part of a network of reactions for the thermal atomic layer deposition of RuAl on itself. The slab was cut from the crystal at rev-vdW-DF2's lattice (a = 2.993 Å), and is 8.8 Å thick, with its lowest 57% of atoms held and Al outermost. In rev-vdW-DF2 it had the lowest surface energy of 8 endings of 5 low-index faces that aren't polar, each in its smallest cell, at chemical potentials midway between those of the film's equilibria with its two neighbouring solids. In rev-vdW-DF2's tests of this slab with Cl, CO and an adatom, a finer k-mesh than the energies' moved an energy of adsorption by up to 0.02 eV (0.9%), a wider cell (where the site was the same) by 0.02 eV (0.9%), and more held layers by 0.02 eV (1.2%), where the percentages are of those energies' mean size.", "method": "Plane-wave PAW DFT in our DFT code. rev-vdW-DF2 made the structures and vibrations, from starts that learned potentials proposed, and r²SCAN+rVV10, optB88-vdW and RPBE are single points on those structures. optB88-vdW is close kin to rev-vdW-DF2, so their agreement shows little. RPBE has no dispersion, so it binds large fragments too weakly, to the slab and to each other. A star marks what is adsorbed. Energies are electronic, with no zero-point energy unless they say so. PET-MAD ran with D3 dispersion. The slab is Al48Ru36, with its lowest 48 atoms held, in a cell of 1.07 nm² by 27.5 Å, with a dipole correction. Its k-mesh is 2×2 shifted for structures and 3×3 for energies, which are extrapolated from a Gaussian smearing of 0.2 eV. Each energy had a search for lower electronic states. rev-vdW-DF2's also tested for a magnet, and the other methods have spin only where it found one. In a bond or a structure the slab's atoms are marked (s) and the layer's (l), and z is from the slab's highest atom under the layer alone. Atoms count as bonded within 1.22 times the sum of their covalent radii plus 0.1 Å, and hollows of different stacking aren't told apart. Wavenumbers are with the slab held still, so by the reduced mass the stretch of a bond to one of its atoms is too low, by up to about half where that atom is much the lighter. The layer is held still too, so the stretch of a heavy atom's bond to one of its light atoms can be several times too low. The layer's copies are spectators, and whatever the equation names is added to them. Every structure has that same count, which stay whole on the slab but are arranged anew, and its energy is taken against the layer alone, as its own search arranged it, which needn't be the lowest way. What is added can squeeze the spectators into the rest of a small cell, which can cost more than on a wide face at this coverage. Only a metal atom that is added, bare or in a complex, may bond to spectators, and not if one of its ligands is their like. Any other bond to one counts as another species, and so as another step. Whether such a layer would form, or last at a process's temperature, isn't tested here. Each reactant and product is at its lowest found, in a cell of its own with the whole layer. But Al(CH3)3* was sought by landing the free molecule, so a lower form may lie behind a barrier. A path may pass through such a form, and the values still count from the given one.", "the_layer_alone_in_rev-vdW-DF2": {"copies_by_their_bonds": {"C to 1 Al (×3)": 2}}, "search": "The learned potential PET-MAD began 18 scans and 40 guesses with the bonds half made, tried tops in 80 further arrangements of the spectators, and refined the lowest. DFT tried 3 of its lowest paths, and a lower one may exist. Moves between sites, of the spectators too, are taken to be faster than the step.", "known_errors": ["Against 15 barriers of small molecules on Ru, Rh, Ir and NiAl, derived from measurements (three are those of functionals that match molecular beams, one of them RPBE), the mean absolute error was 0.41 eV (46% of the mean size) in rev-vdW-DF2, 0.50 (55%) in r²SCAN+rVV10, 0.35 (39%) in optB88-vdW and 0.16 (18%) in RPBE. On average rev-vdW-DF2 put the 7 from the gas 0.56 eV (77%) too low, the 5 splittings on the surface 0.29 eV (31%) too low and the 3 recombinations 0.28 eV (22%) too high. In rev-vdW-DF2, 29 differences between them of over 0.2 eV (0.87 on average) were 58% off, and 86% had the right sign. So rev-vdW-DF2 missed our pass mark (0.2 eV and 25%, with differences under 50% off and 85% right in sign). RPBE met it. Trends between faces are barely tested. No measured case had a halogen, a precursor or a large ligand, or was on Mo or a silicide.", "In all 26 whole reactions that were checked against tabulated enthalpies (of metal halides, carbonyls and RuO₄), all four methods put the way from the gaseous precursor to the film too far uphill, by a mean 1.6 to 1.9 eV a molecule (47% to 57% of the mean size). Their spread doesn't show this error, and how it's shared among the steps is unknown.", "That check is of clean faces. Among spectators only two values were checked, water's binding among O on Ru and CO's barrier to burning among O on Rh (with 0.44 of a layer, against the measured 0.5), and the mean absolute error was 0.18 eV (20% of the mean size) in rev-vdW-DF2, 0.33 (37%) in r²SCAN+rVV10, 0.18 (21%) in optB88-vdW and 0.27 (30%) in RPBE. These are too few for a pass.", "A lower arrangement may exist. A fragment that is no step's reactant has seldom had such a start.", "Of 161 random states and tops on covered faces, a search twice as long from another seed found one lower by over 0.1 eV for 29 (18%), by 1.12 eV at most, and only a higher one for 25. It found one for 1 of the 2 that had none.", "In 14 random cases with no spin in the narrower cells, VASP's r²SCAN+rVV10 gave the saddles' heights over their two ends within 0.008 eV of this program's on average (1.0% of their mean size), and 0.04 eV at worst."], "outcome": "The top is a saddle that was converged on DFT's forces, with a negative curvature along its mode. DFT relaxations from its two sides gave the structures before and after it. Those could stop at 0.05 eV/Å, so either may be a shelf and no true minimum.", "top_above_the_reactants_eV": {"covered": {"rev-vdW-DF2": 1.08, "r²SCAN+rVV10": 1.2, "optB88-vdW": 1.04, "RPBE": 1.1, "range": "0.16 eV, 14% of their mean size (0.16 eV without RPBE)"}, "clean": {"rev-vdW-DF2": 0.95, "r²SCAN+rVV10": 1.13, "optB88-vdW": 0.91, "RPBE": 0.85}}, "top_above_the_free_molecule_eV": {"covered": {"rev-vdW-DF2": -0.43, "r²SCAN+rVV10": -0.56, "optB88-vdW": -0.49, "RPBE": 0.93, "range": "1.49 eV, 247% of their mean size (0.13 eV without RPBE)", "signs": "differ, but only by RPBE's"}, "clean": {"rev-vdW-DF2": -0.54, "r²SCAN+rVV10": -0.58, "optB88-vdW": -0.56, "RPBE": 0.3}}, "top_above_the_products_eV": {"covered": {"rev-vdW-DF2": 0.77, "r²SCAN+rVV10": 0.74, "optB88-vdW": 0.79, "RPBE": 0.9, "range": "0.16 eV, 20% of their mean size (0.05 eV without RPBE)"}, "clean": {"rev-vdW-DF2": 0.51, "r²SCAN+rVV10": 0.49, "optB88-vdW": 0.54, "RPBE": 0.61}}, "reaction_energy_eV": {"covered": {"rev-vdW-DF2": 0.31, "r²SCAN+rVV10": 0.47, "optB88-vdW": 0.24, "RPBE": 0.2, "range": "0.27 eV, 89% of their mean size (0.23 eV without RPBE)", "signs": "agree"}, "clean": {"rev-vdW-DF2": 0.43, "r²SCAN+rVV10": 0.63, "optB88-vdW": 0.37, "RPBE": 0.24}}, "rise_of_the_top_from_the_clean_face_eV": {"rev-vdW-DF2": 0.11, "r²SCAN+rVV10": 0.03, "optB88-vdW": 0.07, "RPBE": 0.62, "range": "0.59 eV, 284% of their mean size (0.08 eV without RPBE)", "signs": "too near zero to tell"}, "entrance": "PET-MAD pressed the molecule through the layer onto the slab and lifted it off in several ways, and DFT relaxed only the highest point of the lowest one or two, with the height of its centre held and springs that keep its bonds from stretching far, which can raise it. A point whose layer then moved by over 0.8 Å is passed over, so the easiest way in may be lower. It lay 3.5 Å from the slab, and at -0.21 eV against the free molecule in rev-vdW-DF2. So no clear barrier over the gas was seen, but the potential may hide one further in.", "rates": {"about": "By transition-state theory, at kT/h over the highest in free energy of the top and the two sides, with no tunnelling, diffusion or count of equivalent paths. Where two fragments meet, a constant is per site, and is to be multiplied by both coverages. The adsorbate's atoms vibrate harmonically on a rigid slab, with imaginary modes and those under 50 cm⁻¹ raised to that, which understates the entropy of what is loosely bound. They leave out the layer's own vibrations and the entropy of its arrangements.", "°C": [200, 300, 400], "forward": {"rev-vdW-DF2_zero_point_change_to_the_top_eV": -0.01, "rev-vdW-DF2_prefactor_over_the_top_at_300_°C_per_s": "4.3e+12", "log10_rate_constant_per_s": {"rev-vdW-DF2": [1.2, 3.3, 4.7], "r²SCAN+rVV10": [-0.1, 2.1, 3.7], "optB88-vdW": [1.7, 3.6, 5.0], "RPBE": [1.0, 3.0, 4.5], "range": [1.8, 1.5, 1.3], "range_without_RPBE": [1.8, 1.5, 1.3]}}, "backward": {"rev-vdW-DF2_zero_point_change_to_the_top_eV": 0.01, "rev-vdW-DF2_prefactor_over_the_top_at_300_°C_per_s": "1.2e+12", "log10_rate_constant_per_s": {"rev-vdW-DF2": [3.9, 5.3, 6.3], "r²SCAN+rVV10": [4.2, 5.6, 6.5], "optB88-vdW": [3.6, 5.1, 6.1], "RPBE": [2.4, 4.1, 5.3], "range": [1.8, 1.5, 1.2], "range_without_RPBE": [0.6, 0.5, 0.4]}}, "from_the_gas": {"about": "Of an ideal gas that is trapped at every collision, and then either leaves or takes this step, on 15 sites a nm². It assumes a free way to where the path begins, which may be a ready hole in the layer, so the real chance may be orders of magnitude lower.", "collisions_per_site_and_s_at_10_Pa": [9500.0, 8600.0, 8000.0], "log10_chance_per_collision_if_the_way_in_is_free": {"rev-vdW-DF2": [-2.7, -3.4, -3.8], "r²SCAN+rVV10": [-1.4, -2.2, -2.8], "optB88-vdW": [-2.1, -2.8, -3.3], "RPBE": [-17.2, -15.3, -13.9], "range": [15.8, 13.1, 11.1], "range_without_RPBE": [1.3, 1.2, 1.0]}}}, "in_rev-vdW-DF2": {"apart": {"Al(CH3)3*": "Al to 4 Al and 1 Ru; C to 1 Al (×2)", "Al(CH3)2*": "Al to 4 Al and 1 Ru; C to 1 Al", "CH3*": "C to 1 Al"}, "along_the_path": {"before": {"eV_against_the_top_on_the_structures_mesh": -1.06, "parting_Al1–C6_Å": 2.14, "bonded": "Al to 4 Al and 1 Ru; C to 1 Al (×2)"}, "top": {"eV_against_the_top_on_the_structures_mesh": 0.0, "parting_Al1–C6_Å": 3.77, "bonded": "Al to 2 Al and 2 Ru; C to 1 Al (×2)"}, "after": {"eV_against_the_top_on_the_structures_mesh": -0.29, "parting_Al1–C6_Å": 4.52, "bonded": "Al to 4 Al and 1 Ru; C to 1 Al (×2)"}}, "at_the_top": {"bonds_to_the_slab_Å": {"Al1–Al(s)": [2.41, 2.48], "Al1–Ru(s)": [2.89, 2.99], "C2–Al(s)": [2.38], "C6–Al(s)": [2.02]}, "own_bonds_Å": {"Al1–C2": 2.05, "Al1–C10": 1.98}, "bader_charge_e": "not given, as its basins were doubtful", "work_function_eV": {"the_layer_alone": 3.76, "with_it": 3.87}, "wavenumbers_cm-1": "80i 95 117 144 147 162 168 174 217 219 244 278 445 514 561 595 603 611 629 642 689 1157 1162 1190 1373 1385 1393 1398 1399 1407 2900 2910 2926 2958 2966 2986 2993 3029 3037", "to_the_nearest_spectators_Å": ["H13–H(l) 1.94", "Al1–C(l) 3.61"], "structure_Å": "Al1 0.00 0.00 1.35; C2 1.56 -1.02 2.20; H3 2.57 -1.31 1.86; H4 1.12 -1.88 2.71; H5 1.76 -0.24 2.97; C6 -0.71 -3.62 2.09; H7 -1.06 -2.71 2.60; H8 -1.50 -4.38 2.26; H9 0.19 -3.97 2.63; C10 -1.14 0.39 2.92; H11 -0.54 0.87 3.71; H12 -1.50 -0.57 3.32; H13 -2.02 1.03 2.74; Ru(s) -0.79 -1.23 -1.27; Ru(s) 0.82 1.17 -1.17; Al(s) -1.53 0.98 -0.34; Al(s) 1.54 -1.05 -0.18; Al(s) -0.49 -3.38 0.09; H(l) -3.63 2.07 2.50; C(l) 0.37 3.51 2.08"}}, "run_times": ["a search for a fragment's layers with the learned potential PET-MAD (144 atoms): 2,945 s on 16 vCPUs (AMD EPYC).", "anneals by molecular dynamics, and relaxations with a learned potential, and not DFT (104 atoms): 141 s on one shared H100.", "relaxations with a learned potential, and not DFT (104 atoms): 1 s on one shared H100.", "rev-vdW-DF2 relaxation of a slab in our DFT code, 5 runs (104 atoms): 65 to 130 s each on 16 vCPUs (AMD EPYC, Intel Xeon).", "rev-vdW-DF2 single point on a slab in our DFT code, with a search for lower electronic states, 3 runs (104 to 117 atoms): 30 to 391 s each on 16 vCPUs (AMD EPYC, Intel Xeon).", "a search for a fragment's poses with the learned potential PET-MAD (97 atoms): 335 s on 16 vCPUs (AMD EPYC).", "a search for a step's saddles with the learned potential PET-MAD, 2 runs (97 to 117 atoms): 1,321 to 3,312 s each on 16 vCPUs (AMD EPYC, Intel Xeon).", "a search for a fragment's poses among spectators with the learned potential PET-MAD (117 atoms): 933 s on 16 vCPUs (AMD EPYC).", "rev-vdW-DF2 search for a saddle and its ends in our DFT code, with the learned potential PET-MAD choosing the steps (117 atoms): 942 s on 16 vCPUs (Intel Xeon).", "r²SCAN+rVV10 single point on a slab in our DFT code, with a search for lower electronic states, 2 runs (104 to 117 atoms): 123 to 132 s each on 16 vCPUs (AMD EPYC).", "optB88-vdW single point on a slab in our DFT code, with a search for lower electronic states, 2 runs (104 to 117 atoms): 52 to 57 s each on 16 vCPUs (AMD EPYC).", "RPBE single point on a slab in our DFT code, with a search for lower electronic states, 2 runs (104 to 117 atoms): 49 to 87 s each on 16 vCPUs (AMD EPYC, Intel Xeon).", "rev-vdW-DF2 force constants of an adsorbate by finite differences in our DFT code, 3 runs (117 atoms): 703 to 959 s each on 16 vCPUs (AMD EPYC, Intel Xeon)."]}